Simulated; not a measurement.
{"title": "A matched pair for the selective deposition of HfO₂: Hf(NMe₂)₄, with SiMe₂(nOct)(NMe₂) as the inhibitor, on W(110) and on Si₃N₄", "precursor": "Hf(NMe₂)₄ [tetrakis(dimethylamido)hafnium]", "inhibitor": "SiMe₂(nOct)(NMe₂) [(dimethylamino)dimethyl(octyl)silane]", "co-reactant": "H₂O [water]", "series": ["Selective deposition: each precursor, after SiMe₂(nOct)(NMe₂) [(dimethylamino)dimethyl(octyl)silane], on two surfaces. The first is bare W(110), and the second is amorphous Si₃N₄ with 4.3 NH₂ and 4.3 NH per nm²", "Selective deposition: Hf(NMe₂)₄ [tetrakis(dimethylamido)hafnium], after each inhibitor, on two surfaces. The first is bare W(110), and the second is amorphous Si₃N₄ with 4.3 NH₂ and 4.3 NH per nm²"], "method": "Plane-wave PAW DFT, on periodic slabs. Learned potentials quenched any glass and proposed the poses and paths, and r²SCAN+rVV10 refined the lowest, so it gives the structures, bond lengths and charges. The other functionals' energies are single points on those structures, with hybrids only where the slab has a gap. A lower pose or path may exist, and only a few sorts of first reaction were searched. On a layer those were up to three sorts at what is left of the surface, and one attack on the inhibitor.", "known_errors": "Such calculations failed our test of whether they predict a measured selectivity. A kinetic rule, which we fixed beforehand, turned their energies into a call of growth on one surface, on the other, or with no selectivity. It was right for 22 of 50 published cases (44%), where always saying “no selectivity” is right for 25. Of the 25 selective cases it got 6 and had 3 backwards, and it called 9 of the other 25 selective. Where all the functionals agreed it was right for 19 of 38. On 24 further cases it got 11, as does that same guess. This tests the slabs, the energies and that rule together, and says nothing of any one energy's accuracy. The simpler comparisons of rates that are given here weren't tested themselves, and neither they nor the methods' agreement should be read as a forecast of whether or where a film grows. Each surface is one small, ideal patch, which is taken to stay as it is. A rate is that of the most reactive site that was found, however scarce, so a face with few such sites can seem as reactive as one with many. Steps, grain boundaries, dirt, later reactions, the precursor's decomposition in the gas and the growth of nuclei are left out, so a ratio of first steps' rates isn't a film's selectivity. This method's transition states missed our check against measurements: r²SCAN+rVV10 put 18 of 19, mostly of small molecules on silicon and metals, lower against the gas than experiments do, and was off by 0.38 eV on average (76% of their mean size, or 3.7 decades in a rate at 250 °C), and rev-vdW-DF2 by 0.30 eV (59%). A second check judged r²SCAN+rVV10's mean errors by pass marks that we fixed beforehand. Its measurements are mostly of small molecules, and its desorptions mostly of weakly bound ones, near 200 K. The 55 free-energy barriers to desorption from metals were 22% off, mostly too high, which passes, but is no better than guessing one value for all (rev-vdW-DF2 was 30% off, mostly too low, and misses). Without Au and Ag r²SCAN+rVV10's error is 32%, which would miss. The 31 on bare oxides and graphite were 18% off, which passes (rev-vdW-DF2 was 29% off, and misses). The 20 prefactors of desorption were 1.5 decades off, mostly too high, which only just passes, but is no better than guessing one value for all. The 16 free-energy barriers to a first reaction on metals were 26% off, mostly too low, which misses (rev-vdW-DF2 was 26% off, mostly too low, and misses). The 14 free-energy barriers to a layer's decomposition on metals were 51% off, mostly too high, which misses, and is no better than guessing one value for all (rev-vdW-DF2 was 50% off, and misses). The worst was four times too high, in a perfect layer that left its fragments no free site, and 3 more layers gave no value. The 10 chances that a precursor reacts at a collision were 4.2 decades off, too high in 8, which misses, and is no better than guessing one value for all (rev-vdW-DF2 was 4.0 decades off, too high in 8, and misses). About half of those references are our estimates from the dose that saturates a face, whereas the calculation is for its best site. The 12 chances that H₂ or CH₄ reacts at a collision with a metal were 1.6 decades off, too high in 12, which passes (rev-vdW-DF2 was 1.0 decades off, too high in 10, and passes). The 43 full layers' densities were 27% off, which misses. On metals the outcome was right for 42 of 43 molecules that react on heating, and 18 of 27 that leave whole, which misses. Another 5 of its slowest cases hadn't ended. No rate was checked for a precursor of Mo, Ru or Hf, on a native oxide, or for any precursor on a layer. The Si₃N₄ slab isn't in its lowest form. The values here count from the slab as it was prepared, unless they say otherwise.", "definitions": "Energies are electronic ones, in eV, with no zero-point term. A binding energy, a top and a reaction energy count from the surface and the molecule apart, and are negative where they lie lower. A reaction's top is its highest saddle, or what stands in for one, and its products may lie higher still. Its barrier is that top above the whole molecule's bound state, as it's given. No barrier was searched between that state and the gas or a path's start, so the desorption barrier is taken as the binding's size. A reaction's values are those of the site where its path was followed, and its product may lie lower at another. A table of the fastest reaction's rates takes each method's own fastest at each temperature. But on a layer each reaction's way in from the gas was followed too, and gives the top where it's the harder step. A layer's loss counts from the intact layer, with any co-reactant apart. It's that of one of the better-held molecules, so a weaker one may go sooner, and the last ones later. A method that has no value for it is given r²SCAN+rVV10's in the fates. Those and the uptakes are a freshly dosed layer's, before any co-reactant. A star marks what is bound to the surface, and ·H a molecule or ligand that has taken up a hydrogen.", "rates": {"about": "Rates are by transition-state theory, from each named method's energies on r²SCAN+rVV10's structures, with a value for each temperature. The spread is the range of the methods' logarithms. rev-vdW-DF2 and optB88-vdW are close kin, so their agreement shows little. Gases are ideal, with their translation, rigid rotation, symmetry number and spin. Calculated vibrations are r²SCAN+rVV10's harmonic ones, of the whole molecule and of the surface's light atoms that it engages. A small imaginary one counts as real, and any under 50 cm⁻¹ is raised to that. Estimated vibrations come from a rule of ours, which turns a gas's rigid motions into soft vibrations and is fitted to calculated ones, so their prefactors are only typical ones. On 919 calculated states, most of them outside that fit, it misses the free energy's thermal part by 12% on average (about 13-fold in a rate at 280 °C), and by far more with bulky ligands, so it's shifted to match a like calculated state where there is one. For a bulky precursor that is bonded or reacting on an insulator's layer, that shift instead comes from fits of ours to how tightly its structure is held, made on about 4,000 calculated states. With each face left out in turn, they miss those states' thermal part by 5% on average (about threefold in a rate at 250 °C). They're less sure in the most crowded states, and at a top that is no saddle. On a conductor's layer the same fits are used, and are less sure, since they were made on insulators. They're corrected there by half of their mean miss on the clean face, for that precursor or else for others. Every site is taken to cover 0.2 nm², to match the calculated one, to ignore its neighbours and to trap each molecule that strikes it while it's empty. Desorption follows from that by detailed balance. “At once” marks a constant over kT/h, about 10¹³ s⁻¹, where this theory fails and no spread is given. A reaction's rate is how fast an unreacted site is converted for good, if that were its only reaction. A product can fall back until its by-product leaves, or until a further step uses it up, which is assumed to take a second. Only the time that a site spends unreacted is counted, so a rate can exceed that step's. A layer's group that leaves as a molecule counts as lost only once it's in the gas. An H atom that splits off an arriving molecule on a metal is assumed not to return. The rate includes the wait for a molecule, so it can't exceed the collisions, and methods that all reach that limit may still differ on the barrier. Tunnelling, other conformers and a weakly bound molecule's free gliding are left out, so the spread isn't the whole error. These are single steps on an ideal face, and not rates of growth.", "celsius": [150, 250, 350], "pressures_Pa": {"precursor": 10, "inhibitor": 100, "co-reactant": 100}}, "surfaces": {"W(110)": {"is": "bare W(110)", "work_function_eV": {"r²SCAN+rVV10": 4.99}}, "Si₃N₄": {"is": "amorphous Si₃N₄ with 4.3 NH₂ and 4.3 NH per nm²", "note": "This is one patch of 1.2 nm² of one glass, whose sites differ from each other and from other patches'. Its top has tetrahedra that share an edge, which may be unusually reactive.", "slab's_band_edges_from_the_vacuum_eV": {"r²SCAN+rVV10": {"highest_filled": -4.53, "lowest_empty": -0.76}, "HSE06-D3(BJ)": {"highest_filled": -5.15, "lowest_empty": -0.75}}}}, "precursor_on_the_clean_surfaces": {"W(110)": {"cell": "1.13 nm², 64 atoms before the gas, 3×3 k-points and 510 eV", "whole_molecule": {"held_by": "3 bonds between its Hf and the face's W and 3 bonds between its N and the face's W", "shortest_distances_Å": {"its Hf to the face's W": 2.97, "its N to the face's W": 2.3}, "its_most_stretched_bond": "Hf–N, by 7%", "bader_charge_of_the_bound_molecule_e": -0.37, "binding_energy_eV": {"r²SCAN+rVV10": -4.02, "rev-vdW-DF2": -3.41, "optB88-vdW": -3.36, "spread": "0.66 eV (16%)"}, "vibrations": "calculated", "desorption": {"log10_prefactor_per_second_at_250_C": 23.8, "log10_rate_constant_per_second": {"r²SCAN+rVV10": [-23.7, -14.6, -8.5], "rev-vdW-DF2": [-16.6, -8.8, -3.6], "optB88-vdW": [-15.9, -8.3, -3.2], "spread": [7.8, 6.3, 5.3]}}}, "fastest_reaction_by_r²SCAN+rVV10_at_250_C": {"equation": "Hf(NMe₂)₄ → C₈H₂₃HfN₄* + H*, by C–H scission", "sort": "scission of one of its C–H bonds", "lengths_at_its_top_Å": {"C–H, parting": 1.48}, "bader_charge_of_the_gas's_atoms_at_its_end_e": -1.24, "barrier_eV": {"r²SCAN+rVV10": 0.4, "rev-vdW-DF2": 0.37, "optB88-vdW": 0.44, "spread": "0.07 eV (18%)"}, "top_eV": {"r²SCAN+rVV10": -3.62, "rev-vdW-DF2": -3.04, "optB88-vdW": -2.92, "spread": "0.70 eV (19%)"}, "reaction_energy_eV": {"r²SCAN+rVV10": -4.89, "rev-vdW-DF2": -4.13, "optB88-vdW": -3.96, "spread": "0.93 eV (19%)"}, "vibrations": "calculated", "log10_prefactor_per_second_at_250_C": 13.2}, "log10_rate_of_the_fastest_reaction_per_site_per_second": {"r²SCAN+rVV10": [4.1, 4.1, 4.0], "rev-vdW-DF2": [4.1, 4.1, 4.0], "optB88-vdW": [4.1, 4.1, 4.0], "spread": [0.0, 0.0, 0.0]}, "other_reactions": [{"equation": "Hf(NMe₂)₄ → Hf(NMe₂)₃* + NMe₂*", "doubts": ["Some of these results are doubtful; see the notes after them."], "r²SCAN+rVV10": {"top_eV": -3.58, "reaction_energy_eV": -4.24}, "notes_on_the_results": {"doubts": ["At 250 °C its product mostly falls back.", "One of its bonds parts where no saddle was located, so its saddle is that of another stage."]}}]}, "Si₃N₄": {"cell": "1.16 nm², 105 atoms before the gas, 1×1 k-points and 510 eV", "doubts": ["Some of these results are doubtful; see the notes after them."], "whole_molecule": {"held_by": "1 bond between its N and the face's Si and 2 bonds between its Hf and the face's N", "shortest_distances_Å": {"its N to the face's Si": 1.94, "its Hf to the face's N": 2.43}, "its_most_stretched_bond": "Hf–N, by 20%", "bader_charge_of_the_bound_molecule_e": -0.08, "binding_energy_eV": {"r²SCAN+rVV10": -1.25, "rev-vdW-DF2": -0.98, "optB88-vdW": -1.29, "HSE06-D3(BJ)": -1.34, "ωB97M-V": -1.46, "spread": "0.48 eV (38%)"}, "vibrations": "calculated", "desorption": {"log10_prefactor_per_second_at_250_C": 23.6, "log10_rate_constant_per_second": {"r²SCAN+rVV10": [10.5, 13.0, "at once"], "rev-vdW-DF2": ["at once", "at once", "at once"], "optB88-vdW": [9.9, 12.6, "at once"], "HSE06-D3(BJ)": [9.3, 12.1, "at once"], "ωB97M-V": [7.9, 10.9, 13.0]}}}, "fastest_reaction_by_r²SCAN+rVV10_at_250_C": {"equation": "N–H* + Hf(NMe₂)₄ → N–Hf(NMe₂)₃* + HNMe₂", "doubts": ["Some of these results are doubtful; see the notes after them."], "sort": "exchange of its NMe₂ with the face's N–H", "lengths_at_its_top_Å": {"N–H, parting": 1.32, "H–N, forming": 1.27, "Hf–N, forming": 2.56}, "barrier_eV": {"r²SCAN+rVV10": 0.34, "rev-vdW-DF2": 0.35, "optB88-vdW": 0.35, "HSE06-D3(BJ)": 0.41, "ωB97M-V": 0.47, "spread": "0.13 eV (38%)"}, "top_eV": {"r²SCAN+rVV10": -0.91, "rev-vdW-DF2": -0.63, "optB88-vdW": -0.94, "HSE06-D3(BJ)": -0.93, "ωB97M-V": -0.99, "spread": "0.36 eV (40%)"}, "reaction_energy_with_the_by_product_in_the_gas_eV": {"r²SCAN+rVV10": -0.33, "rev-vdW-DF2": -0.21, "optB88-vdW": -0.4, "HSE06-D3(BJ)": -0.52, "ωB97M-V": -0.39, "spread": "0.31 eV (94%)"}, "the_same_with_the_product_settled_to_a_lower_form_which_the_rates_do_not_use_eV": {"r²SCAN+rVV10": -1.11, "rev-vdW-DF2": -0.92, "optB88-vdW": -1.14, "HSE06-D3(BJ)": -1.28, "ωB97M-V": -1.27, "spread": "0.36 eV (32%)"}, "desorption_barrier_of_the_by_product_eV": {"r²SCAN+rVV10": 0.65, "rev-vdW-DF2": 0.51, "optB88-vdW": 0.64, "HSE06-D3(BJ)": 0.53, "ωB97M-V": 0.73, "spread": "0.22 eV (34%)"}, "vibrations": "calculated", "log10_prefactor_per_second_at_250_C": 13.1, "notes_on_the_results": {"doubts": ["A neighbouring proton served, and at the path's end its group hasn't got the reacting group's own in return.", "On its path the molecule comes near its periodic image, so the values include that contact."]}}, "log10_rate_of_the_fastest_reaction_per_site_per_second": {"r²SCAN+rVV10": [3.3, 1.8, 0.5], "rev-vdW-DF2": [0.6, -0.8, -1.7], "optB88-vdW": [3.8, 2.1, 0.8], "HSE06-D3(BJ)": [3.8, 2.1, 0.7], "ωB97M-V": [3.9, 2.6, 1.1], "spread": [3.3, 3.4, 2.8]}, "other_reactions": [{"equation": "Hf(NMe₂)₄ → HfC₈H₂₄N₄*, with new covalent bonds, with further changes of bonds", "doubts": ["Some of these results are doubtful; see the notes after them."], "r²SCAN+rVV10": {"top_eV": 0.07, "reaction_energy_eV": -2.14}, "notes_on_the_results": {"doubts": ["Bonds other than its own changed too, and the energies include that.", "Its reaction energy is that of a lower form of the product, to which no way was calculated."]}}], "notes_on_the_results": {"doubts": ["The bound molecule has a bond far longer than in the gas (Hf–N, by 20%), so it's only loosely called whole."]}}}, "inhibitor_on_the_clean_surfaces": {"W(110)": {"cell": "1.48 nm², 84 atoms before the gas, 3×3 k-points and 510 eV", "doubts": ["Some of these results are doubtful; see the notes after them."], "whole_molecule": {"held_by": "1 bond between its N and the face's W", "shortest_distances_Å": {"its N to the face's W": 2.42}, "its_most_stretched_bond": "Si–N, by 6%", "bader_charge_of_the_bound_molecule_e": -0.2, "binding_energy_eV": {"r²SCAN+rVV10": -2.25, "rev-vdW-DF2": -1.9, "optB88-vdW": -2.06, "spread": "0.35 eV (16%)"}, "vibrations": "calculated", "desorption": {"log10_prefactor_per_second_at_250_C": 21.6, "log10_rate_constant_per_second": {"r²SCAN+rVV10": [-5.8, -0.5, 3.0], "rev-vdW-DF2": [-1.6, 2.8, 5.8], "optB88-vdW": [-3.5, 1.3, 4.5], "spread": [4.2, 3.3, 2.8]}}}, "fastest_reaction_by_r²SCAN+rVV10_at_250_C": {"equation": "SiMe₂(nOct)(NMe₂) → C₁₂H₂₈NSi* + H*, by C–H scission", "doubts": ["Some of these results are doubtful; see the notes after them."], "sort": "scission of one of its C–H bonds", "lengths_at_its_top_Å": {"C–H, parting": 1.4}, "bader_charge_of_the_gas's_atoms_at_its_end_e": -1.14, "barrier_eV": {"r²SCAN+rVV10": 0.31, "rev-vdW-DF2": 0.32, "optB88-vdW": 0.42, "spread": "0.11 eV (35%)"}, "top_eV": {"r²SCAN+rVV10": -1.95, "rev-vdW-DF2": -1.58, "optB88-vdW": -1.64, "spread": "0.37 eV (19%)"}, "reaction_energy_eV": {"r²SCAN+rVV10": -3.09, "rev-vdW-DF2": -2.63, "optB88-vdW": -2.69, "spread": "0.46 eV (15%)"}, "vibrations": "calculated", "log10_prefactor_per_second_at_250_C": 12.2, "notes_on_the_results": {"doubts": ["On its path the molecule comes near its periodic image, so the values include that contact.", "Its reaction energy is that of a lower form of the product, to which no way was calculated."]}}, "log10_rate_of_the_fastest_reaction_per_site_per_second": {"r²SCAN+rVV10": [5.2, 5.2, 5.2], "rev-vdW-DF2": [5.2, 5.2, 5.2], "optB88-vdW": [5.2, 5.2, 5.2], "spread": [0.0, 0.0, 0.0]}, "other_reactions": [{"equation": "SiMe₂(nOct)(NMe₂) → SiC₁₁H₂₆N* + CH₃*", "doubts": ["Some of these results are doubtful; see the notes after them."], "r²SCAN+rVV10": {"top_eV": -1.66, "reaction_energy_eV": -3.45}, "notes_on_the_results": {"doubts": ["On its path the molecule comes near its periodic image, so the values include that contact.", "Its reaction energy is that of a lower form of the product, to which no way was calculated."]}}, {"equation": "SiMe₂(nOct)(NMe₂) → SiMe₂(nOct)* + NMe₂*", "doubts": ["Some of these results are doubtful; see the notes after them."], "r²SCAN+rVV10": {"reaction_energy_eV": -3.42}, "notes_on_the_results": {"doubts": ["Another proposed path, which might be lower, came to nothing in DFT.", "On its path the molecule comes near its periodic image, so the values include that contact.", "Its reaction energy is that of a lower form of the product, to which no way was calculated."]}}], "notes_on_the_results": {"doubts": ["The bound molecule comes within 2.9 Å of its periodic image, so its energy includes that contact."]}}, "Si₃N₄": {"cell": "2.33 nm², 210 atoms before the gas, 1×1 k-points and 510 eV", "whole_molecule": {"held_by": "1 hydrogen bond between its N and the face's H", "shortest_distances_Å": {"its N to the face's H": 2.21}, "bader_charge_of_the_bound_molecule_e": -0.02, "binding_energy_eV": {"r²SCAN+rVV10": -1.1, "rev-vdW-DF2": -0.96, "optB88-vdW": -1.34, "HSE06-D3(BJ)": -1.24, "ωB97M-V": -1.22, "spread": "0.38 eV (35%)"}, "vibrations": "calculated", "desorption": {"log10_prefactor_per_second_at_250_C": 20.2, "log10_rate_constant_per_second": {"r²SCAN+rVV10": [8.3, 10.6, 12.1], "rev-vdW-DF2": [10.0, 12.0, "at once"], "optB88-vdW": [5.5, 8.3, 10.2], "HSE06-D3(BJ)": [6.6, 9.2, 11.0], "ωB97M-V": [6.9, 9.4, 11.1], "spread": [4.5, 3.7, null]}}}, "fastest_reaction_by_r²SCAN+rVV10_at_250_C": {"equation": "N–H* + SiMe₂(nOct)(NMe₂) → N–SiMe₂(nOct)* + HNMe₂", "sort": "exchange of its NMe₂ with the face's N–H", "lengths_at_its_top_Å": {"N–H, parting": 1.67, "H–N, forming": 1.08, "Si–N, forming": 2.41}, "barrier_eV": {"r²SCAN+rVV10": 1.52, "rev-vdW-DF2": 1.43, "optB88-vdW": 1.45, "HSE06-D3(BJ)": 1.55, "ωB97M-V": 1.56, "spread": "0.13 eV (9%)"}, "top_eV": {"r²SCAN+rVV10": 0.42, "rev-vdW-DF2": 0.47, "optB88-vdW": 0.11, "HSE06-D3(BJ)": 0.32, "ωB97M-V": 0.34, "spread": "0.36 eV (86%)"}, "reaction_energy_with_the_by_product_in_the_gas_eV": {"r²SCAN+rVV10": -0.83, "rev-vdW-DF2": -0.75, "optB88-vdW": -1.03, "HSE06-D3(BJ)": -1.03, "ωB97M-V": -0.95, "spread": "0.28 eV (34%)"}, "desorption_barrier_of_the_by_product_eV": {"r²SCAN+rVV10": 0.55, "rev-vdW-DF2": 0.48, "optB88-vdW": 0.62, "HSE06-D3(BJ)": 0.57, "ωB97M-V": 0.62, "spread": "0.14 eV (25%)"}, "vibrations": "calculated", "log10_prefactor_per_second_at_250_C": 11.2}, "log10_rate_of_the_fastest_reaction_per_site_per_second": {"r²SCAN+rVV10": [-9.9, -8.8, -8.0], "rev-vdW-DF2": [-10.5, -9.2, -8.4], "optB88-vdW": [-6.5, -5.8, -5.5], "HSE06-D3(BJ)": [-8.7, -7.8, -7.1], "ωB97M-V": [-9.0, -8.0, -7.4], "spread": [4.0, 3.4, 2.9]}}}, "inhibitor_layers": {"W(110)": {"form": "a layer of SiC₁₁H₂₆N and CH₃ from SiMe₂(nOct)(NMe₂), held by Si–W and N–W bonds (SiMe₂(nOct)(NMe₂) → SiC₁₁H₂₆N* + CH₃*)", "molecules_in_the_cell": 2, "molecules_per_nm2": 1.3, "height_Å": 7.8, "bonds_to_the_face_of_its_largest_fragment": {"Si–W": {"for_each_molecule": 2.5, "mean_Å": 2.74}, "N–W": {"for_each_molecule": 1.0, "mean_Å": 2.27}}, "share_of_the_face_hidden_from_above": 0.95, "widest_opening_from_above_Å": 1.2, "widest_opening_with_one_missing_Å": 4.1, "energy_of_adding_the_first_eV": {"r²SCAN+rVV10": -3.66, "rev-vdW-DF2": -3.14, "optB88-vdW": -3.07, "spread": "0.59 eV (16%)"}, "loss_by_heat": {"equation": "C₁₁H₂₆NSi* → C₈H₁₇* + C₃H₉NSi*", "doubts": ["Only the scission of one of each molecule's Si–C bonds was searched. Its other bonds may part far sooner.", "Some of these results are doubtful; see the notes after them."], "top_eV": {"r²SCAN+rVV10": 0.61, "rev-vdW-DF2": 0.59, "optB88-vdW": 0.63, "spread": "0.04 eV (7%)"}, "reaction_energy_eV": {"r²SCAN+rVV10": -0.14, "rev-vdW-DF2": -0.09, "optB88-vdW": 0.03, "spread": "0.17 eV (121%)"}, "vibrations": "estimated", "log10_rate_of_crossing_its_top_per_molecule_per_second": {"r²SCAN+rVV10": [5.6, 7.1, 8.1], "rev-vdW-DF2": [5.9, 7.4, 8.4], "optB88-vdW": [5.4, 6.9, 8.0], "spread": [0.5, 0.5, 0.4]}, "notes_on_the_results": {"doubts": ["By r²SCAN+rVV10 at 250 °C its product mostly falls back, so its rate of crossing is an upper limit on its decomposing by this path.", "Its top has no imaginary vibration among the atoms that were moved, so it's very flat, or needs more of the face to move.", "Its saddle is very loose, or another motion's.", "In C₁₁H₂₆NSi* → C₈H₁₇* + C₃H₉NSi* nothing was followed to the gas. Its products lie where the path ended, which may be far above their lowest places. So the molecule may decompose nearly as fast as it crosses that top."]}}, "loss_by_H₂O": {"equation": "C₁₁H₂₆NSi* + H₂O → C₁₁H₂₇NOSi + H*", "doubts": ["Some of these results are doubtful; see the notes after them."], "top_eV": {"r²SCAN+rVV10": 1.06, "rev-vdW-DF2": 1.14, "optB88-vdW": 1.15, "spread": "0.09 eV (8%)"}, "reaction_energy_with_the_by_product_in_the_gas_eV": {"r²SCAN+rVV10": 1.11, "rev-vdW-DF2": 0.98, "optB88-vdW": 1.14, "spread": "0.16 eV (14%)"}, "vibrations": "calculated", "log10_rate_per_molecule_per_second": {"r²SCAN+rVV10": [-9.6, -7.4, -5.8], "rev-vdW-DF2": [-10.6, -8.2], "optB88-vdW": [-10.8, -8.3, -6.6]}, "notes_on_the_results": {"doubts": ["On its path the molecule comes near its periodic image, so the values include that contact.", "The layer is crowded, in that its weakest molecule gains 0.8 eV less than a lone one in r²SCAN+rVV10. Any one molecule's loss can relieve that, so a fast loss may only thin the layer."]}}}, "Si₃N₄": {"no_layer": "No layer was built, since by r²SCAN+rVV10 the whole molecule leaves within a second even at 100 °C, and no reaction that was found would leave a lasting product within an hour at 1 kPa and up to 400 °C."}}, "precursor_on_a_full_layer": {"W(110)": {"note": "These take the layer as given, though r²SCAN+rVV10 doesn't show it to stay at 150 or 250 or 350 °C.", "cell": "1.48 nm², with 170 atoms in the slab and its layer, 2×2 k-points and a cutoff of 510 eV", "whole_molecule": {"held_by": "no bond or hydrogen bond, going by distances", "shortest_distances_Å": {"its H to an inhibitor's H": 2.05}, "height_of_its_Hf_above_the_undisturbed_layer's_highest_heavy_atom_Å": 0.7, "bader_charge_of_the_bound_molecule_e": 0.01, "binding_energy_eV": {"r²SCAN+rVV10": -0.75, "rev-vdW-DF2": -0.69, "optB88-vdW": -1.08, "spread": "0.39 eV (52%)"}, "vibrations": "estimated", "desorption": {"log10_prefactor_per_second_at_250_C": 19.1, "log10_rate_constant_per_second": {"r²SCAN+rVV10": [11.4, 12.9, "at once"], "rev-vdW-DF2": [12.2, "at once", "at once"], "optB88-vdW": [7.6, 9.8, 11.3], "spread": [4.6, null, null]}}}, "fastest_reaction_by_r²SCAN+rVV10_at_250_C": {"equation": "Hf(NMe₂)₄ → C₈H₂₃HfN₄* + H*, by C–H scission", "doubts": ["Some of these results are doubtful; see the notes after them."], "sort": "scission of one of its C–H bonds", "lengths_at_its_top_Å": {"C–H, parting": 1.87}, "barrier_eV": {"r²SCAN+rVV10": 1.0, "rev-vdW-DF2": 1.09, "optB88-vdW": 1.15, "spread": "0.15 eV (15%)"}, "top_eV": {"r²SCAN+rVV10": 0.25, "rev-vdW-DF2": 0.4, "optB88-vdW": 0.07, "spread": "0.33 eV (132%)"}, "vibrations": "estimated", "log10_prefactor_per_second_at_250_C": 10.9, "notes_on_the_results": {"doubts": ["By r²SCAN+rVV10 at 250 °C its H could return within a second, so its rate holds only if that H is carried off."]}}, "log10_rate_of_the_fastest_reaction_per_site_per_second": {"r²SCAN+rVV10": [-6.0, -5.7, -5.4], "rev-vdW-DF2": [-7.8, -7.2, -6.7], "optB88-vdW": [-3.9, -4.0, -4.0], "spread": [3.9, 3.2, 2.7]}, "other_reactions": [{"equation": "Hf(NMe₂)₄ → Hf(NMe₂)₃* + NMe₂*", "doubts": ["Some of these results are doubtful; see the notes after them."], "r²SCAN+rVV10": {"top_eV": 1.21}, "notes_on_the_results": {"doubts": ["Its saddle wasn't followed down to the reactants and the products.", "Its product is a neutral HfC₇H₂₁N₃ with no bond to the face or the layer, which could desorb. That wasn't calculated, so its rate isn't that of anything's staying, and leaves out any escape before that product falls back.", "The search moved inhibitors by up to 3.2 Å across the face, and the energies include that. No barrier to those moves was calculated, so the layer may block more than this shows.", "Other bonds changed too, or an inhibitor was pushed up, and the energies include that."]}}]}}, "precursor_on_a_layer_with_one_molecule_missing": {"W(110)": {"note": "These take the layer as given, though r²SCAN+rVV10 doesn't show it to stay at 150 or 250 or 350 °C.", "cell": "1.48 nm², with 127 atoms in the slab and its layer, 2×2 k-points and a cutoff of 510 eV", "not_searched": ["No further reaction was searched, since in the learned potential the precursor reacts freely with the face itself."], "whole_molecule": {"held_by": "no bond or hydrogen bond, going by distances", "shortest_distances_Å": {"its H to the face's W": 2.4}, "height_of_its_Hf_above_the_undisturbed_layer's_highest_heavy_atom_Å": 1.5, "bader_charge_of_the_bound_molecule_e": -0.02, "binding_energy_eV": {"r²SCAN+rVV10": -1.14, "rev-vdW-DF2": -1.0, "optB88-vdW": -1.33, "spread": "0.33 eV (29%)"}, "vibrations": "estimated", "desorption": {"log10_prefactor_per_second_at_250_C": 19.1, "log10_rate_constant_per_second": {"r²SCAN+rVV10": [6.8, 9.2, 10.7], "rev-vdW-DF2": [8.5, 10.5, 11.9], "optB88-vdW": [4.6, 7.4, 9.3], "spread": [3.9, 3.1, 2.6]}}}, "fastest_reaction_by_r²SCAN+rVV10_at_250_C": {"equation": "Hf(NMe₂)₄ → C₈H₂₃HfN₄* + H*, by C–H scission", "sort": "scission of one of its C–H bonds", "lengths_at_its_top_Å": {"C–H, parting": 1.54}, "barrier_eV": {"r²SCAN+rVV10": 0.56, "rev-vdW-DF2": 0.56, "optB88-vdW": 0.63, "spread": "0.07 eV (12%)"}, "top_eV": {"r²SCAN+rVV10": -0.58, "rev-vdW-DF2": -0.44, "optB88-vdW": -0.7, "spread": "0.26 eV (45%)"}, "reaction_energy_eV": {"r²SCAN+rVV10": -3.11, "rev-vdW-DF2": -2.45, "optB88-vdW": -2.45, "spread": "0.66 eV (21%)"}, "vibrations": "estimated", "log10_prefactor_per_second_at_250_C": 12.6}, "log10_rate_of_the_fastest_reaction_per_site_per_second": {"r²SCAN+rVV10": [4.1, 3.7, 2.9], "rev-vdW-DF2": [3.6, 2.5, 1.7], "optB88-vdW": [4.1, 4.0, 3.6], "spread": [0.5, 1.5, 1.9]}}}, "comparison": {"about": "These are calculated steps on ideal slabs, and no forecast of whether or where a film grows, even where the methods agree. A rule that we built on such steps called 22 of 50 published cases of selective deposition rightly (44%), where always saying “no selectivity” gets 25. What follows comes from the same states as the rates above. The precursor's uptake is how often an empty site gains it for at least a second. Where the bound molecule stays that long, every collision is assumed to count, less any that a calculated saddle before that state turns back. Otherwise it's the collisions times the chance of its likeliest reaction that leaves its central atom there. It has a range where a product can fall back or carry that atom off, or where the whole molecule, if it ignored its neighbours, would fill most sites but leaves within a second, as the further step that uses that state up takes a second or no time. Where r²SCAN+rVV10 has a by-product leave within that second, its calculated exit is the further step, and gives no range. By our own criterion the inhibitor stays where a lone molecule takes the layer's form within 100 s at 100 Pa, and then can't return to the gas within a second. A form that loses an H to a metal, or an acidic one to a bare metallic nitride's N or a metal's adsorbed O (whose hop to the metal is assumed), stays instead unless it's over 0.2 eV uphill in free energy, with that H adsorbed or gone as H₂ at 0.1 Pa, and always where we lack the H's energy. The layer is then taken to be complete, unless heat removes one of its molecules, or takes one over the top of a scission on a metal (other than a β hydrogen's), within a second, which may only thin it, and the precursor then has no rate. Nor has it where a form that wouldn't last crosses such a top, or loses one of two fragments other than H, sooner than it returns to the gas. Otherwise, where no form stays the surface is taken to be clean, though a few molecules may still break there, and where only another form does, whose layer wasn't calculated, the precursor has no rate. A layer is full by our own cut-off on what a further molecule gains, and a missing molecule's site is as it was before the inhibitor came. Further bonds, cross-links and reactions of a molecule's leftover ligands are left out, and only a few sorts of loss were searched. A form that has given off a by-product is assumed not to return, though on a hydroxylated oxide it might, by taking a neighbouring OH's proton.", "the_inhibitor's_fate": {"W(110)": {"note": "These leave out a possible way of decomposing, which wasn't searched.", "r²SCAN+rVV10": ["thins or decomposes", "thins or decomposes", "thins or decomposes"], "rev-vdW-DF2": ["thins or decomposes", "thins or decomposes", "thins or decomposes"], "optB88-vdW": ["thins or decomposes", "thins or decomposes", "thins or decomposes"]}, "Si₃N₄": {"r²SCAN+rVV10": ["reacts too slowly to stay", "reacts too slowly to stay", "reacts too slowly to stay"], "rev-vdW-DF2": ["reacts too slowly to stay", "reacts too slowly to stay", "reacts too slowly to stay"], "optB88-vdW": ["reacts too slowly to stay", "reacts too slowly to stay", "reacts too slowly to stay"], "HSE06-D3(BJ)": ["reacts too slowly to stay", "reacts too slowly to stay", "reacts too slowly to stay"], "ωB97M-V": ["reacts too slowly to stay", "reacts too slowly to stay", "reacts too slowly to stay"]}}, "log10_of_the_precursor's_uptake_on_W(110)_over_that_on_Si₃N₄": {"without the inhibitor": {"r²SCAN+rVV10": [0.8, 2.3, 3.5], "rev-vdW-DF2": [3.5, 4.9, 5.8], "optB88-vdW": [0.3, 1.9, 3.3], "spread": [3.2, 3.0, 2.5]}}, "at_250_C": {"the inhibitor": "By r²SCAN+rVV10, on W(110) the inhibitor thins or decomposes, and on Si₃N₄ it reacts too slowly to stay. On W(110) heat breaks up a better-held molecule of the layer in very roughly 10^-7 s (C₁₁H₂₆NSi* → C₈H₁₇* + C₃H₉NSi*, -0.1 eV), though its fragments may rejoin. What that leaves can differ from the calculated gap. On W(110) the layer's form comes from a reaction in which its Si–C bond parts, but a lone molecule mostly reacts by scission of one of its C–H bonds, from which no way to that form was calculated.", "without the inhibitor": "By r²SCAN+rVV10, on W(110) the precursor binds by 4.0 eV and stays, and is assumed to be taken up at every collision, which is an upper limit, as any barrier on its way in is left out. On Si₃N₄ the precursor is taken up by reacting (N–H* + Hf(NMe₂)₄ → N–Hf(NMe₂)₃* + HNMe₂), at about 10^2 s⁻¹. Its calculated uptake is at least tenfold faster on W(110) by all 3 methods. It's over 1 s⁻¹ on both by r²SCAN+rVV10 and optB88-vdW."}}, "run_times": {"about": "Measured hours of all the calculations that this pair draws on, most of which other records share. A card is a GPU.", "programs": ["dft", "dft", "PET-MAD-S 1.6.0", "dft-python", "simple-dftd3 1.7"], "r²SCAN+rVV10": {"core_hours": 3252.91}, "rev-vdW-DF2": {"core_hours": 281.32}, "optB88-vdW": {"core_hours": 284.62}, "HSE06-D3(BJ)": {"core_hours": 31.25, "card_hours": 0.05}, "ωB97M-V": {"core_hours": 118.72, "card_hours": 0.11}, "searches, and other runs": {"core_hours": 725.96, "card_hours": 0.2}}}